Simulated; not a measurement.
{"formula": "Sc2Ga3Al", "space_group": "P6_3/mmc", "property": "relaxed structure and formation energy", "method": {"name": "r²SCAN", "program": "dft", "known_error": "On alloys and other crystals with few anions or none in our tests, it missed measured formation enthalpies by 0.05 eV per atom and volumes by 1.5% on average. Its competing phases and elements may have used any of our builds. Put on one zero, their energies agreed within 0.13 meV per atom in nine of ten, but about one magnetic run in fifty ended in another state."}, "notes": ["A learned potential took the relaxation's first steps, and DFT finished it. No distortion of lower symmetry was looked for, except any that an order of spins or orbitals brings, so the crystal may be unstable against one.", "The hull is built from a list of measured and predicted phases of these elements, in the same method. Most of those were relaxed by a learned potential and then loosely by DFT, which in a few left the potential's cell as it was.", "In our tests the cohesive energies of 22 transition metals missed by 0.4 eV per atom on average, and a compound carries its elements' errors in proportion.", "The states at the Fermi level are averaged over about 0.1 eV.", "The formation energy is relative to hcp Sc (ferromagnetic in r²SCAN, unlike the real metal; the moments lower that metal by about 40 meV per Sc atom), α-Ga and fcc Al."], "structure": {"cell": {"a": 5.285, "c": 8.587}, "sites": [["Sc", "4f", "1/3", "2/3", 0.0659], ["Ga", "6h", 0.8274, 0.6548, 0.25], ["Al", "2a", 0, 0, 0]], "relaxed_in": "r²SCAN", "before_relaxation": {"source": "a calculated one from the Alexandria database", "space_group": "P6_3/mmc", "cell": {"a": 5.332, "c": 8.614}, "sites": [["Sc", "4f", "1/3", "2/3", 0.0675], ["Ga", "6h", 0.8273, 0.6546, 0.25], ["Al", "2a", 0, 0, 0]]}}, "values": {"formation_energy_eV_per_atom": -0.562, "energy_above_hull_meV_per_atom": 47, "cohesive_energy_eV_per_atom": 3.92, "band_gap_eV": 0.0, "states_at_fermi_level_per_eV_per_atom": 0.49, "unenhanced_sommerfeld_coefficient_mJ_per_K2_per_mol_of_atoms": 1.15, "density_g_per_cm3": 5.21, "volume_Å3_per_atom": 17.31, "magnetic_order": "none", "dimensions_of_bonding": 3, "is_polar": false, "nearest_neighbours_Å": {"Ga–Ga": 2.55, "Ga–Al": 2.67, "Sc–Ga": 3.08}, "neighbours": {"Sc": "9 Ga (6 at 3.08 and 3 at 3.09 Å), 3 Al at 3.10 Å and 4 Sc (1 at 3.16 and 3 at 3.25 Å)", "Ga": "4 Ga (2 at 2.55 and 2 at 2.74 Å), 2 Al at 2.67 Å and 6 Sc (4 at 3.08 and 2 at 3.09 Å) [icosahedron]", "Al": "6 Ga at 2.67 Å and 6 Sc at 3.10 Å [icosahedron]"}, "lowest_mixture_of_other_formulas": [{"formula": "ScGa2", "space_group": "Imma", "share_of_atoms": 0.625, "formation_energy_eV_per_atom": -0.624, "structure_is_from": "the Materials Project"}, {"formula": "Sc2Ga2Al", "space_group": "P4/mbm", "share_of_atoms": 0.208, "formation_energy_eV_per_atom": -0.663, "structure_is_from": "Alexandria"}, {"formula": "ScAl3", "space_group": "Pm-3m", "share_of_atoms": 0.167, "formation_energy_eV_per_atom": -0.481, "structure_is_from": "the Materials Project"}], "energy_above_that_mixture_meV_per_atom": 47}, "notes_on_the_results": {"notes": ["Another structure of this formula, one from Alexandria in space group Fmmm, lies 30 meV per atom below the crystal. That structure has a formation energy of −0.592 eV per atom and 17.6 Å³ per atom, and is listed with 12 atoms in its primitive cell. On its own mesh of k-points, that structure's gap is zero in r²SCAN.", "No lower state came from starting with parallel or opposed spins."]}, "run_times": {"relaxation_and_ground_state": ["The learned potential PET-MAD, first guess at the structure, which DFT may not use (12 atoms): 15 s on 4 vCPUs (AMD EPYC).", "r²SCAN single point, 10 runs (12 atoms): from 5 s (192 k-points, light settings) to 24 s (196 k-points, spin-polarised, light settings) on 4 vCPUs, summing to 2.2 min.", "r²SCAN single point, 2 runs (24 atoms, 96 k-points, spin-polarised, light settings): 14 s each on 16 vCPUs (AMD EPYC).", "r²SCAN relaxation (12 atoms, 245 k-points, 5 steps): 6 s on 16 vCPUs (AMD EPYC).", "r²SCAN single point with band energies (12 atoms, 320 k-points, bands at 112 k-points): 9 s on 16 vCPUs (AMD EPYC).", "Together these used 21 vCPU-minutes."]}}